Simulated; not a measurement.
{"formula": "SrSc2O4", "space_group": "C2/c", "property": "band gap", "method": {"name": "HSE06, without phonons or spin–orbit coupling, but for the values that name the coupling", "program": "dft"}, "notes": ["HSE06's band edges were sought on its k-mesh, at points where the ground state's bands lie at or near their edges, and where its own levels pointed to a narrower gap. So a place that symmetry doesn't fix is usually taken from those bands, and is only rough.", "Coordinates of k are in the reciprocal axes of the conventional cell."], "caution": "The crystal's structure or ground state is in some doubt; see the notes after the results.", "structure": {"cell": {"a": 9.683, "b": 5.715, "c": 20.298, "beta": 90.32}, "sites": [["Sr", "4e", 0, 0.3787, 0.25], ["Sr", "8f", 0.1645, 0.1195, 0.6453], ["Sc", "8f", 0.0035, 0.3738, 0.4297], ["Sc", "8f", 0.1642, 0.1251, 0.947], ["Sc", "8f", 0.1688, 0.1229, 0.8054], ["O", "4a", 0, 0, 0], ["O", "4e", 0, 0.9498, 0.25], ["O", "8f", 0.0536, 0.336, 0.8756], ["O", "8f", 0.1242, 0.1467, 0.3796], ["O", "8f", 0.1521, 0.45, 0.9974], ["O", "8f", 0.1687, 0.3072, 0.1252], ["O", "8f", 0.2172, 0.3998, 0.7487]], "relaxed_in": "r²SCAN", "starting_structure": "a calculated one from the Alexandria database"}, "values": {"band_gap_eV": 5.82, "gap_type": "indirect, but nearly direct", "valence_top_at": "zone-boundary point k = (0.5, 0.5, −0.5)", "conduction_bottom_at": "near k = (0.04, 0.39, 0.01)", "least_direct_gap_eV": 5.85, "least_direct_gap_at": "zone-boundary point k = (0.5, 0.5, 0)", "band_gap_with_spin_orbit_eV": 5.82}, "ground_state": {"method": "r²SCAN", "program": "dft", "energy_above_hull_meV_per_atom": 29, "band_gap_eV": 4.6, "magnetic_order": "none"}, "notes_on_the_results": {"notes": ["Spin–orbit coupling doesn't change the gap in r²SCAN on this structure, and so is taken not to change HSE06's.", "The remaining notes are on the crystal's structure and ground state.", "The crystal lies 29 meV per atom above another structure of this formula, one from the Materials Project in space group Pnma."], "on_the_method": {"known_error": "In our tests on crystals other than halides to which it gave 4 to 6 eV, HSE06 missed 14 measured band gaps by 0.4 eV on average, nearly always too narrow, and 28 edges of absorption by as much, either way."}}, "run_times": {"this_property": ["HSE06 single point with band energies (42 atoms, 12 k-points, bands at 6 k-points): 66 s on 16 vCPUs (AMD EPYC).", "r²SCAN+SOC single point with band energies (42 atoms, 16 k-points, with a search for the band edges over many further k-points): 44 s on 16 vCPUs (AMD EPYC).", "Together these used 29 vCPU-minutes.", "Of these, the runs added for a study of the band edges with spin–orbit coupling (methods run: r²SCAN+SOC) used 12 vCPU-minutes.", "A calculation may also rest on runs that weren't added for it."]}}